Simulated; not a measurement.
{"formula": "Cs3Bi2ScS6", "space_group": "C2/m", "property": "relaxed structure and formation energy", "method": {"name": "r²SCAN+rVV10", "program": "dft"}, "notes": ["A learned potential took the relaxation's first steps, and DFT finished it. No distortion of lower symmetry was looked for, except any that an order of spins or orbitals brings, so the crystal may be unstable against one.", "The values with spin–orbit coupling rest on a further run, with no atom moved. All the others leave it out. In our tests on four compounds of Pb, formation energies lay 0.12 eV per atom below measured enthalpies on average without the coupling, and 0.03 below with it.", "The hull is built from a list of measured and predicted phases of these elements, in the same method. Most of those were relaxed by a learned potential and then loosely by DFT, which in a few left the potential's cell as it was.", "In our tests the cohesive energies of 22 transition metals missed by 0.4 eV per atom on average, and a compound carries its elements' errors in proportion.", "Without spin–orbit coupling, which lowers free atoms of Tl, Pb, Bi and Po, the cohesive energy is too high.", "A label such as Cs1 counts that element's sites, in the structure's order.", "Our list of phases has no other structure of this formula, so none was compared.", "Without spin–orbit coupling, the gap in r²SCAN+rVV10 of a compound of Pb, Bi or Po can be far wider than the real one, as it is in PbTe and Bi₂Te₃.", "With spin–orbit coupling a gap in r²SCAN+rVV10 is usually too narrow, so it needn't be nearer the real one than the gap without."], "values": {"formation_energy_eV_per_atom": -1.292, "energy_above_hull_meV_per_atom": 3, "cohesive_energy_eV_per_atom": 3.8, "band_gap_eV": 2.13, "gap_is_direct": false, "least_direct_gap_eV": 2.14, "density_g_per_cm3": 5.11, "volume_Å3_per_atom": 28.57, "magnetic_order": "none", "formation_energy_with_spin_orbit_eV_per_atom": -1.233, "band_gap_with_spin_orbit_eV": 1.62, "least_direct_gap_with_spin_orbit_eV": 1.64, "dimensions_of_bonding": 3, "is_polar": false, "nearest_neighbours_Å": {"Sc–S": 2.64, "Bi–S": 2.83, "Cs–S": 3.4}, "neighbours": {"Cs1": "6 S (4 at 3.40 and 2 at 3.54 Å)", "Cs2": "6 S (2 at 3.40, 2 at 3.43 and 2 at 3.51 Å)", "Bi": "6 S (4 at 2.83 and 2 at 2.84 Å) [BiS₆ octahedron, angles 80 to 96°]", "Sc": "6 S (4 at 2.64 and 2 at 2.65 Å) [ScS₆ octahedron]", "S1": "1 Sc at 2.65 Å, 2 Bi at 2.84 Å and 3 Cs (2 at 3.43 and 1 at 3.54 Å)", "S2": "1 Sc at 2.64 Å, 2 Bi at 2.83 Å and 3 Cs (2 at 3.40 and 1 at 3.51 Å)"}, "lowest_mixture_of_other_formulas": [{"formula": "CsBiS2", "space_group": "R-3m", "share_of_atoms": 0.667, "formation_energy_eV_per_atom": -0.935, "structure_is_by_analogy": true}, {"formula": "CsScS2", "space_group": "P6_3/mmc", "share_of_atoms": 0.333, "formation_energy_eV_per_atom": -2.014, "structure_is_by_analogy": true}], "energy_above_that_mixture_meV_per_atom": 3}, "structure": {"cell": {"a": 7.05, "b": 12.204, "c": 8.309, "beta": 106.43}, "sites": [["Cs", "2a", 0, 0, 0], ["Cs", "4g", 0, 0.3279, 0], ["Bi", "4h", 0, 0.1663, 0.5], ["Sc", "2d", 0, 0.5, 0.5], ["S", "4i", 0.2496, 0, 0.686], ["S", "8j", 0.2173, 0.3437, 0.6834]], "relaxed_in": "r²SCAN+rVV10", "before_relaxation": {"source": "a calculated one from the Alexandria database", "space_group": "C2/m", "cell": {"a": 7.158, "b": 12.392, "c": 8.354, "beta": 106.59}, "sites": [["Cs", "2a", 0, 0, 0], ["Cs", "4g", 0, 0.3288, 0], ["Bi", "4h", 0, 0.1663, 0.5], ["Sc", "2d", 0, 0.5, 0.5], ["S", "4i", 0.2491, 0, 0.684], ["S", "8j", 0.2167, 0.3439, 0.6819]]}}, "notes_on_the_results": {"notes": ["Through its 6 S, Bi shares edges with 3 Bi and 3 Sc. Through its 6 S, Sc shares edges with 6 Bi. That count leaves out Cs.", "The formation energy is relative to bcc Cs, rhombohedral Bi, hcp Sc (ferromagnetic in r²SCAN+rVV10, unlike the real metal; the moments lower that metal by about 40 meV per Sc atom) and orthorhombic S₈.", "No moments survive from a start with parallel spins.", "The band gap is indirect, from the zone-boundary point k = (0, 1, 0.5) to the zone-boundary point k = (0, 0, 0.5). The least direct gap lies at the zone-boundary point k = (0, 0, 0.5). Here k is in the reciprocal axes of the conventional cell."], "on_the_method": {"known_error": "On compounds with a large volume per atom in our tests, it missed measured formation enthalpies by 0.06 eV per atom and volumes by 1.7% on average. Its competing phases and elements may have used any of our builds. Put on one zero, their energies agreed within 0.13 meV per atom in nine of ten, but about one magnetic run in fifty ended in another state."}}, "run_times": {"relaxation_and_ground_state": ["The learned potential PET-MAD, first guess at the structure, which DFT may not use (12 atoms): 12 s on 4 vCPUs (AMD EPYC).", "r²SCAN+rVV10 single point, 2 runs (12 atoms): 16 s (3×3×3 k-mesh) and 18 s (24 k-points, spin-polarised) on 4 vCPUs (Intel Xeon).", "r²SCAN+rVV10 single point (12 atoms, 108 k-points): 9 s on 16 vCPUs (AMD EPYC).", "r²SCAN+rVV10 relaxation (12 atoms, 24 k-points, 5 steps): 13 s on 16 vCPUs (Intel Xeon).", "r²SCAN+rVV10 single point with band energies, 2 runs (12 atoms, 30 k-points): 6 s (bands at 76 k-points) and 6 s (bands at 36 k-points) on 16 vCPUs (AMD EPYC).", "r²SCAN+rVV10 single point with band energies (12 atoms, 30 k-points, bands at 10 k-points): 19 s on 4 vCPUs (Intel Xeon).", "r²SCAN+rVV10+SOC single point with band energies, 2 runs (12 atoms, 3×3×3 k-mesh): 9 s (bands at 10 k-points) and 9 s (with a search for the band edges over many further k-points) on 16 vCPUs.", "Together these used 18 vCPU-minutes."]}}